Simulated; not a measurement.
{"formula": "Co2PtNb4Se12", "space_group": "C2/m", "property": "plasma frequency and Fermi velocity", "method": {"name": "r²SCAN+rVV10", "program": "The DFT code and BoltzTraP2 26.3.1", "known_error": "In our tests on 28 metals, its plasma frequencies missed the measured ones by 13% in the median and were mostly too high, most of all in the magnets Fe and FeSn, at 1.7 and 2.6 times the measured."}, "caution": "Some of these results are doubtful; see the notes after them.", "structure": {"cell": {"a": 13.11, "b": 3.401, "c": 19.231, "beta": 109.13}, "sites": [["Co", "4i", 0.2283, 0, 0.282], ["Pt", "2a", 0, 0, 0], ["Nb", "4i", 0.2585, 0, 0.594], ["Nb", "4i", 0.3789, 0, 0.8512], ["Se", "4i", 0.038, 0, 0.8838], ["Se", "4i", 0.1275, 0, 0.4522], ["Se", "4i", 0.1929, 0, 0.073], ["Se", "4i", 0.1873, 0, 0.7646], ["Se", "4i", 0.3768, 0, 0.3907], ["Se", "4i", 0.4018, 0, 0.7204]], "relaxed_in": "r²SCAN+rVV10", "starting_structure": "a calculated one from the Open Quantum Materials Database"}, "values": {"plasma_frequency_eV": null, "rms_fermi_velocity_1e5_m_per_s": null, "resistivity_times_mean_free_path_1e-16_ohm_m2": null}, "ground_state": {"method": "r²SCAN+rVV10", "program": "dft", "energy_above_hull_meV_per_atom": 0, "magnetic_order": "none"}, "notes_on_the_results": {"notes": ["BoltzTraP2 interpolated the bands from 10914 irreducible k-points. The sums over the Fermi surface are at 300 K, without spin–orbit coupling. The plasma frequency is Drude's, unscreened. All electrons are taken to have one mean free path λ, which isn't calculated. Correlations that make electrons heavier are left out. The figures below failed a check, so they are only a guide, and aren't given as values.", "The plasma frequency is 1.91 eV along b, 0.33 at 5° from a and 0.19 at 5° from the normal to the ab plane, with a root mean square of 1.13. The root-mean-square velocity is 2.53 × 10⁵ m/s. On their own k-mesh, these sums have 0.16 states per eV and atom at the Fermi level.", "The resistivity times λ is 41.0 × 10⁻¹⁶ Ω m² along b, 772 at 5° from a and 2200 at 5° from the normal to the ab plane, with a harmonic mean of 115. A product of over 999 isn't given as a value, since it is only rough, and the k-mesh's noise can make it far too low.", "These figures aren't settled: between the two densest k-meshes that were used, the lowest, the middle and the highest plasma frequency differ by 0.00, 0.01 and 0.13 eV, and their root mean square by 6%.", "A plasma frequency under 0.2 eV may be mostly the k-mesh's noise.", "The remaining notes are on the crystal's structure and ground state.", "The ground state's bands, in r²SCAN+rVV10, touch or overlap only slightly, and that functional can close a real gap."]}, "run_times": {"this_property": ["r²SCAN+rVV10 single point with band energies, 26 runs (19 atoms, 144 k-points): from 57 s (bands at 601 k-points) to 4.5 min (bands at 909 k-points) on 16 vCPUs, summing to 54 min.", "BoltzTraP2, band interpolation and Boltzmann transport, 4 runs (19 atoms): from 2 s (6 bands, 62 irreducible k-points) to 8 s (7 bands, 1,202 irreducible k-points) on 4 vCPUs (AMD EPYC), summing to 14 s.", "BoltzTraP2, band interpolation and Boltzmann transport, 2 runs (19 atoms, 7 bands): 29 s (3,326 irreducible k-points) and 6.8 min (10,914 irreducible k-points) on 32 vCPUs (AMD EPYC).", "Together these used 18 vCPU-hours."]}}